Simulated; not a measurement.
{"formula": "Li2GeO3", "space_group": "Cmc2_1", "property": "the elastic constants, and the bulk, shear and Young's moduli, in a hybrid", "method": {"name": "small strains in a hybrid, starting from the crystal as relaxed in PBE0", "program": "dft", "run_in": "PBE0", "as_run": ["The DFT code strained the relaxed crystal in PBE0. Its stresses are corrected for a coarse k-mesh by runs of r²SCAN."], "in_general": "The crystal is strained slightly along each independent direction, in the hybrid that relaxed it and its own magnetic order. Each cell's atoms are relaxed on a coarse k-mesh, and r²SCAN's change of stress on a fine one corrects for that, except in a magnetic or correlated insulator, or where a strain nearly closes r²SCAN's gap. The moduli are Hill's means at 0 K. The DFT code relaxes the crystal and each strained cell's atoms, and gives the stresses. Our own scripts combine them and fit the constants."}, "notes": ["The DFT code strained the relaxed crystal in PBE0. Its stresses are corrected for a coarse k-mesh by runs of r²SCAN."], "structure": {"cell": {"a": 9.601, "b": 5.461, "c": 4.859}, "sites": [["Li", "8b", 0.1766, 0.1564, 0], ["Ge", "4a", 0, 0.3214, 0.4888], ["O", "4a", 0, 0.3675, 0.8578], ["O", "8b", 0.1527, 0.1819, 0.3962]], "relaxed_in": "PBE0", "starting_structure": "a measured one from the Crystallography Open Database"}, "values": {"bulk_modulus_in_GPa": 73, "shear_modulus_in_GPa": 46, "Young's_modulus_in_GPa": 113}, "notes_on_the_results": {"notes": ["Elastic constants in GPa (atoms relaxed under strains of about 1%, x along a and y in the plane of a and b): C₁₁ = 135, C₁₂ = 43.3, C₁₃ = 45.3, C₂₂ = 123, C₂₃ = 43.0, C₃₃ = 138, C₄₄ = 57.2, C₅₅ = 46.6, C₆₆ = 38.5.", "A polycrystal, by Hill's mean: bulk modulus 73.1 GPa, shear modulus 45.6 GPa, Young's modulus 113 GPa, Poisson's ratio 0.24.", "Held at the hybrid's lattice and not its own, and with its atoms relaxed, r²SCAN gives a bulk modulus of 73.6 GPa and a shear modulus of 44.7 GPa."]}, "run_times": {"this_calculation": ["r²SCAN relaxation in a fixed cell for the elastic constants (12 atoms, 144 k-points, 6 steps): 35 s on 4 vCPUs (AMD EPYC).", "r²SCAN relaxation in a fixed cell for the elastic constants, 6 runs (12 atoms, 144 k-points): from 14 s to 21 s (both of those: 5 steps) on 16 vCPUs, summing to 1.7 min.", "PBE0 relaxation in a fixed cell for the elastic constants, 6 runs (12 atoms, 36 k-points): from 31 s (3 steps) to 1.7 min (5 steps) on 16 vCPUs (AMD EPYC), summing to 6.1 min.", "r²SCAN single point for the elastic constants, 12 runs (12 atoms): from 3 s (36 k-points) to 15 s (144 k-points) on 4 vCPUs, summing to 1.7 min.", "Together these used 2.2 vCPU-hours."]}}